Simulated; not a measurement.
{"formula": "RbYS2", "space_group": "R-3m", "property": "point defect", "of": {"defect": "interstitial H"}, "method": {"name": "HSE06 supercell at one k-point, with the atoms held where r²SCAN+rVV10 left them after a search in PBEsol, and corrected for its size", "program": "VASP 6.6.1, with our DFT code for the band gap and the permittivities, and pydefect 0.10.1 for the correction", "known_error": "Hydrogen's levels were 0.09 eV from measured ones on average in eight semiconductors, though in wide gaps it came out deep where a shallow state is also seen."}, "notes": ["Charges from +1 to −1 were calculated, in a supercell of 48 atoms whose images lie 11.4 Å apart. There, at one mean-value k-point, away from Γ, VASP relaxed ten defect structures with PBEsol, and then, with r²SCAN+rVV10, the best at each charge that the defect held. A relaxation stops, often at its first step in the second functional, once it is predicted to gain under 4 meV more in the first or 8 meV in the second, and that gain is counted. One that runs out of steps may have up to 50 meV left. The size correction (after Kumagai and Oba) uses a static permittivity of 7.2 to 12.4 by axis.", "Only its likeliest places were calculated, so a lower one may have been missed. Only the nearest neighbours are listed, so longer bonds may be left out.", "The remaining notes are on the crystal's structure and ground state.", "The gap in r²SCAN+rVV10 is typically 20 to 30% too narrow, by our tests."], "caution": "Some of these results are doubtful; see the notes after them.", "values": {"host_band_gap_eV": 3.27, "stable_charges": [1, -1], "transition_levels": [{"charges": "+1/-1", "above_valence_band_eV": 2.18, "below_conduction_band_eV": 1.08}]}, "structure": {"cell": {"a": 4.046, "c": 22.828}, "sites": [["Rb", "3a", 0, 0, 0], ["Y", "3b", 0, 0, 0.5], ["S", "6c", 0, 0, 0.2313]], "relaxed_in": "r²SCAN+rVV10", "starting_structure": "a measured one from the Crystallography Open Database"}, "ground_state": {"method": "r²SCAN+rVV10", "program": "our DFT code", "energy_above_hull_meV_per_atom": 0, "magnetic_order": "none"}, "notes_on_the_results": {"notes": ["VASP then ran HSE06 on four of the defect's structures and on the perfect cell, with the atoms held. Those are the states that were stable in r²SCAN or might become so, and the hybrid hasn't tested any other charge. The valence-band top is the perfect cell's highest level, moved by r²SCAN's step from its k-point to the true top, and the gap of 3.3 eV is HSE06's by our DFT code.", "As the Fermi level rises through the gap, the defect's charge goes from +1 to −1. (+1/−1) lies 2.18 eV above the valence-band top and 1.08 eV below the conduction-band bottom. It takes more than one electron at once (negative U), and there the charge 0 lies 0.59 eV higher.", "Counting from the valence-band top, the study from r²SCAN+rVV10's energies, in the same gap, has (+1/−1) at 2.10 eV.", "At a charge of +1, it has 1 S at 1.37 Å. At a charge of −1, it has 1 Y at 2.07 Å and 3 Rb at 2.62 Å.", "HSE06 often makes so wide a gap too narrow, by a few tenths of an eV or, in the widest, by over 2 eV, so levels may lie further from one edge or both than is given, and one just inside the true gap may be missed."]}, "run_times": {"this_property": ["Our DFT code, r²SCAN single point, 2 runs (4 atoms): 4 s (100 k-points) and 6 s (392 k-points) on 4 vCPUs (AMD EPYC).", "Our DFT code, r²SCAN single point with band energies, 2 runs (4 atoms, 100 k-points): 4 s (bands at 8 k-points) and 6 s (bands at 68 k-points) on 4 vCPUs (AMD EPYC).", "Our DFT code, HSE06 single point (4 atoms, 100 k-points): 10 s on 16 vCPUs (AMD EPYC).", "Our DFT code, r²SCAN single point with band energies (4 atoms, 196 k-points, bands at 4 k-points): 5 s on 4 vCPUs (AMD EPYC).", "Our DFT code, r²SCAN DFPT Γ-point phonons, permittivity and Born charges with their ground state (4 atoms, 100 k-points, further k-points of its own for the field's response): 23 s on 4 vCPUs (AMD EPYC).", "pydefect, finite-size charge corrections, 17 runs: 1 to 3 s each on 4 vCPUs (AMD EPYC), summing to 34 s.", "Its runs, timed or not, include those on the perfect crystal, and the semilocal search for the defect's structures."]}}